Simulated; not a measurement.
{"formula": "Ca5YPt6", "space_group": "Cmmm", "property": "relaxed structure and formation energy", "method": {"name": "r²SCAN", "program": "our DFT code", "known_error": "On alloys and other crystals with few anions or none in our tests, it missed measured formation enthalpies by 0.05 eV per atom and volumes by 1.5% on average. Its competing phases and elements may have used any of our builds. Put on one zero, their energies agreed within 0.13 meV per atom in nine of ten, but about one magnetic run in fifty ended in another state."}, "notes": ["A learned potential took the relaxation's first steps, and DFT finished it. No distortion of lower symmetry was looked for, except any that an order of spins or orbitals brings, so the crystal may be unstable against one.", "The values with spin–orbit coupling rest on a further run, with no atom moved. All the others leave it out. In our tests on six compounds, our DFT code and VASP differed by 0.01 eV per atom on average in the coupling's effect on the formation energy.", "The hull is built from a list of measured and predicted phases of these elements, in the same method. Most of those were relaxed by a learned potential and then loosely by DFT, which in a few left the potential's cell as it was.", "In our tests the cohesive energies of 22 transition metals missed by 0.4 eV per atom on average, and a compound carries its elements' errors in proportion.", "The states at the Fermi level are averaged over about 0.1 eV.", "A label such as Ca1 counts that element's sites, in the structure's order.", "The formation energy is relative to fcc Ca, hcp Y (ferromagnetic in r²SCAN, unlike the real metal; the moments lower that metal by about 40 meV per Y atom) and fcc Pt.", "Our list of phases has no other structure of this formula, so none was compared."], "structure": {"cell": {"a": 4.904, "b": 14.717, "c": 6.954}, "sites": [["Ca", "2a", 0, 0, 0], ["Ca", "4i", 0, 0.3337, 0], ["Ca", "4j", 0, 0.3292, 0.5], ["Y", "2d", 0, 0, 0.5], ["Pt", "4l", 0, 0.5, 0.2645], ["Pt", "8n", 0, 0.1612, 0.2523]], "relaxed_in": "r²SCAN", "before_relaxation": {"source": "a calculated one from the Alexandria database", "space_group": "Cmmm", "cell": {"a": 4.924, "b": 14.757, "c": 7.065}, "sites": [["Ca", "2a", 0, 0, 0], ["Ca", "4i", 0, 0.3337, 0], ["Ca", "4j", 0, 0.3294, 0.5], ["Y", "2d", 0, 0, 0.5], ["Pt", "4l", 0, 0.5, 0.2643], ["Pt", "8n", 0, 0.1614, 0.2527]]}}, "values": {"formation_energy_eV_per_atom": -1.011, "energy_above_hull_meV_per_atom": 27, "cohesive_energy_eV_per_atom": 5.06, "band_gap_eV": 0.0, "states_at_fermi_level_per_eV_per_atom": 0.18, "unenhanced_sommerfeld_coefficient_mJ_per_K2_per_mol_of_atoms": 0.43, "density_g_per_cm3": 9.66, "volume_Å3_per_atom": 20.91, "magnetic_order": "none", "formation_energy_with_spin_orbit_eV_per_atom": -0.949, "band_gap_with_spin_orbit_eV": 0.0, "states_at_fermi_level_with_spin_orbit_per_eV_per_atom": 0.21, "dimensions_of_bonding": 3, "is_polar": false, "nearest_neighbours_Å": {"Y–Pt": 2.93, "Ca–Pt": 2.95}, "neighbours": {"Ca1": "8 Pt (4 at 2.95 and 4 at 3.07 Å), 4 Ca at 3.46 Å and 2 Y at 3.48 Å", "Ca2": "8 Pt (4 at 3.02, 2 at 3.06 and 2 at 3.09 Å) and 6 Ca (2 at 3.46 and 4 at 3.48 Å)", "Ca3": "8 Pt (6 at 3.00 and 2 at 3.01 Å) and 4 Ca (2 at 3.38 and 2 at 3.48 Å)", "Y": "8 Pt (4 at 2.93 and 4 at 2.95 Å) and 6 Ca (2 at 3.48 and 4 at 3.51 Å)", "Pt1": "2 Y at 2.95 Å, 6 Ca (2 at 3.00, 2 at 3.06 and 2 at 3.07 Å) and 5 Pt (1 at 3.27 and 4 at 3.41 Å)", "Pt2": "1 Y at 2.93 Å, 7 Ca at 2.95 to 3.09 Å and 6 Pt at 3.41 to 3.58 Å"}, "lowest_mixture_of_other_formulas": [{"formula": "CaPt", "space_group": "P6_3/mmc", "share_of_atoms": 0.667, "formation_energy_eV_per_atom": -0.971, "structure_is_by_analogy": true}, {"formula": "CaYPt2", "space_group": "Pmn2_1", "share_of_atoms": 0.333, "formation_energy_eV_per_atom": -1.172, "structure_is_by_analogy": true}], "energy_above_that_mixture_meV_per_atom": 27}, "notes_on_the_results": {"notes": ["The relaxed crystal is itself among the listed phases, one from Alexandria.", "No lower state came from starting with parallel spins."]}, "run_times": {"relaxation_and_ground_state": ["The learned potential PET-MAD, first guess at the structure, which DFT may not use (12 atoms): 9 s on 4 vCPUs (AMD EPYC).", "Our DFT code, r²SCAN single point, 4 runs (12 atoms): from 16 s (144 k-points, light settings) to 27 s (144 k-points, spin-polarised, light settings) on 4 vCPUs (AMD EPYC), summing to 86 s.", "Our DFT code, r²SCAN single point (12 atoms, 360 k-points): 14 s on 16 vCPUs (AMD EPYC).", "Our DFT code, r²SCAN relaxation (12 atoms, 144 k-points, 4 steps): 13 s on 16 vCPUs (AMD EPYC).", "Our DFT code, r²SCAN single point with band energies (12 atoms, 200 k-points, bands at 190 k-points): 14 s on 16 vCPUs (AMD EPYC).", "Our DFT code, r²SCAN single point with density of states (12 atoms, 72 k-points, 576-point k-mesh for the density of states): 14 s on 16 vCPUs (AMD EPYC).", "Our DFT code, r²SCAN+SOC single point with density of states (12 atoms, 72 k-points, 576-point k-mesh for the density of states): 40 s on 16 vCPUs (AMD EPYC).", "Together these used 32 vCPU-minutes."]}}